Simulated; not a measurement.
{"series": "Binding of C₂F₃O₂⁻, to give M(III) with 1 × trifluoroacetate, at a net charge of +2", "what_changes": "the element M", "about": "These values are gathered from the members' own records, and the series may have further members that aren't given here. A pair of members is compared in the methods that have both. The methods disagree on it if two put it in opposite orders, each by more than any stated margin, and it's otherwise too close to tell if one is within that margin. Signs are counted likewise. A percentage is null where the mean size is within the margin. Agreement between methods doesn't show that they're right.", "quantities": [{"quantity": "log₁₀ K of binding, with 12 outer waters", "methods_and_checks": ["Single points in def2-TZVPD and SMD water, with any CCSD(T) in a local approximation (DLPNO) and near its basis limit, on B3LYP-D4's structures and vibrations of the lowest forms that a learned potential proposed, at 25 °C. Any CCSD(T) has ωB97M-V's outer waters. All methods share their arrangements, which scatter by about 6 kJ/mol a solute, so small differences between members may be chance. Against 553 binding constants that were measured, or follow from measured constants, ωB97M-V's values with 12 outer waters were 2.5 powers of ten off on average (50% of their mean size), with a mean error of +1.8. The other methods' average misses were: PBE0-D3(BJ) 3.3, r²SCAN-D4 2.9, CCSD(T) 2.5 (on 131). Between like-charged cases that differ only in the ion or the ligand, the 2741 changes were off by 67% of their measured mean size, and 92% of the 1754 of a power of ten or more had the right sign. Within one oxidation state, the 2708 changes were off by 67% of their measured mean size, and 92% of the 1736 of a power of ten or more had the right sign. The check of ωB97M-V, whose marks were 2 powers of ten, 50% and 85%, was missed."], "members": [{"member": "Al", "note": "[Al(H₂O)₆]³⁺ + C₂F₃O₂⁻ ⇌ [Al(C₂F₃O₂)(H₂O)₅]²⁺ + H₂O.", "ωB97M-V": 2.1, "PBE0-D3(BJ)": 3.4, "r²SCAN-D4": 2.4, "CCSD(T)": 2.3}, {"member": "Fe", "note": "[Fe(H₂O)₆]³⁺ + C₂F₃O₂⁻ ⇌ [Fe(C₂F₃O₂)(H₂O)₅]²⁺ + H₂O.", "ωB97M-V": -0.1, "PBE0-D3(BJ)": 1.5, "r²SCAN-D4": 0.9}, {"member": "Ga", "note": "[Ga(H₂O)₆]³⁺ + C₂F₃O₂⁻ ⇌ [Ga(C₂F₃O₂)(H₂O)₅]²⁺ + H₂O.", "ωB97M-V": 2.6, "PBE0-D3(BJ)": 3.9, "r²SCAN-D4": 2.9, "CCSD(T)": 3.5}, {"member": "Ru", "note": "[Ru(H₂O)₆]³⁺ + C₂F₃O₂⁻ ⇌ [Ru(C₂F₃O₂)(H₂O)₅]²⁺ + H₂O.", "ωB97M-V": 2.8, "PBE0-D3(BJ)": 3.7, "r²SCAN-D4": 3.5}, {"member": "In", "note": "[In(H₂O)₆]³⁺ + C₂F₃O₂⁻ ⇌ [In(C₂F₃O₂)(H₂O)₅]²⁺ + H₂O.", "ωB97M-V": 1.8, "PBE0-D3(BJ)": 3.1, "r²SCAN-D4": 2.3, "CCSD(T)": 2.6}, {"member": "Ce", "note": "[Ce(H₂O)₈]³⁺ + C₂F₃O₂⁻ ⇌ [Ce(C₂F₃O₂)(H₂O)₈]²⁺.", "ωB97M-V": 4.7, "PBE0-D3(BJ)": 2.8, "r²SCAN-D4": 4.0}], "agreement": {"margin": 0.5, "all methods": {"on_each_member's_sign": {"agree": 5, "disagree": 0, "too_close_to_tell": 1}, "on_each_pair's_order": {"agree": 7, "disagree": 3, "too_close_to_tell": 5}}, "PBE0-D3(BJ) against ωB97M-V": {"on_each_member's_sign": {"agree": 5, "disagree": 0, "too_close_to_tell": 1}, "on_each_pair's_order": {"agree": 7, "disagree": 3, "too_close_to_tell": 5}, "mean_difference": 0.75, "mean_absolute_difference_as_percent_of_the_mean_size": 58.9, "mean_absolute_difference_in_changes_between_members_as_percent_of_their_mean_size": 68.0}, "r²SCAN-D4 against ωB97M-V": {"on_each_member's_sign": {"agree": 5, "disagree": 0, "too_close_to_tell": 1}, "on_each_pair's_order": {"agree": 11, "disagree": 0, "too_close_to_tell": 4}, "mean_difference": 0.35, "mean_absolute_difference_as_percent_of_the_mean_size": 24.8, "mean_absolute_difference_in_changes_between_members_as_percent_of_their_mean_size": 36.0}, "CCSD(T) against ωB97M-V": {"on_each_member's_sign": {"agree": 3, "disagree": 0}, "on_each_pair's_order": {"agree": 1, "disagree": 0, "too_close_to_tell": 2}, "mean_difference": 0.633, "mean_absolute_difference_as_percent_of_the_mean_size": 29.2, "mean_absolute_difference_in_changes_between_members_as_percent_of_their_mean_size": 87.5}}}, {"quantity": "log₁₀ K of binding, with no outer waters", "methods_and_checks": ["Single points in def2-TZVPD and SMD water, with any CCSD(T) in a local approximation (DLPNO) and near its basis limit, on B3LYP-D4's structures and vibrations of the lowest forms that a learned potential proposed, at 25 °C. Each species' form was chosen by ωB97M-V, allowing for outer waters, and so needn't be its lowest without them, or in another method. Against 553 binding constants that were measured, or follow from measured constants, ωB97M-V's values with no outer waters were 9.3 powers of ten off on average (185% of their mean size), with a mean error of +9.3. The other methods' average misses were: PBE0-D3(BJ) 10.0, r²SCAN-D4 10.1, LC-ωPBE-D3(BJ) 10.4, CCSD(T) 9.1 (on 188). Between like-charged cases that differ only in the ion or the ligand, the 2741 changes were off by 121% of their measured mean size, and 93% of the 1754 of a power of ten or more had the right sign. Within one oxidation state, the 2708 changes were off by 120% of their measured mean size, and 93% of the 1736 of a power of ten or more had the right sign. The check of ωB97M-V, whose marks were 2 powers of ten, 50% and 85%, was missed."], "members": [{"member": "Al", "note": "[Al(H₂O)₆]³⁺ + C₂F₃O₂⁻ ⇌ [Al(C₂F₃O₂)(H₂O)₅]²⁺ + H₂O.", "ωB97M-V": 6.6, "PBE0-D3(BJ)": 6.8, "r²SCAN-D4": 6.8, "LC-ωPBE-D3(BJ)": 6.5, "CCSD(T)": 6.8}, {"member": "Fe", "note": "[Fe(H₂O)₆]³⁺ + C₂F₃O₂⁻ ⇌ [Fe(C₂F₃O₂)(H₂O)₅]²⁺ + H₂O.", "ωB97M-V": 7.2, "PBE0-D3(BJ)": 7.8, "r²SCAN-D4": 8.5, "LC-ωPBE-D3(BJ)": 7.2}, {"member": "Ga", "note": "[Ga(H₂O)₆]³⁺ + C₂F₃O₂⁻ ⇌ [Ga(C₂F₃O₂)(H₂O)₅]²⁺ + H₂O.", "ωB97M-V": 6.2, "PBE0-D3(BJ)": 6.5, "r²SCAN-D4": 6.7, "LC-ωPBE-D3(BJ)": 6.1, "CCSD(T)": 7.2}, {"member": "Ru", "note": "[Ru(H₂O)₆]³⁺ + C₂F₃O₂⁻ ⇌ [Ru(C₂F₃O₂)(H₂O)₅]²⁺ + H₂O.", "ωB97M-V": 8.7, "PBE0-D3(BJ)": 9.2, "r²SCAN-D4": 9.9, "LC-ωPBE-D3(BJ)": 8.5}, {"member": "In", "note": "[In(H₂O)₆]³⁺ + C₂F₃O₂⁻ ⇌ [In(C₂F₃O₂)(H₂O)₅]²⁺ + H₂O.", "ωB97M-V": 5.4, "PBE0-D3(BJ)": 5.7, "r²SCAN-D4": 5.9, "LC-ωPBE-D3(BJ)": 5.2, "CCSD(T)": 6.2}, {"member": "Ce", "note": "[Ce(H₂O)₈]³⁺ + C₂F₃O₂⁻ ⇌ [Ce(C₂F₃O₂)(H₂O)₈]²⁺.", "ωB97M-V": 2.3, "PBE0-D3(BJ)": 1.3, "r²SCAN-D4": 3.5, "LC-ωPBE-D3(BJ)": 0.5}], "agreement": {"margin": 0.5, "all methods": {"on_each_member's_sign": {"agree": 5, "disagree": 0, "too_close_to_tell": 1}, "on_each_pair's_order": {"agree": 14, "disagree": 0, "too_close_to_tell": 1}}, "PBE0-D3(BJ) against ωB97M-V": {"on_each_member's_sign": {"agree": 6, "disagree": 0}, "on_each_pair's_order": {"agree": 14, "disagree": 0, "too_close_to_tell": 1}, "mean_difference": 0.15, "mean_absolute_difference_as_percent_of_the_mean_size": 8.0, "mean_absolute_difference_in_changes_between_members_as_percent_of_their_mean_size": 23.5}, "r²SCAN-D4 against ωB97M-V": {"on_each_member's_sign": {"agree": 6, "disagree": 0}, "on_each_pair's_order": {"agree": 14, "disagree": 0, "too_close_to_tell": 1}, "mean_difference": 0.817, "mean_absolute_difference_as_percent_of_the_mean_size": 13.5, "mean_absolute_difference_in_changes_between_members_as_percent_of_their_mean_size": 22.0}, "LC-ωPBE-D3(BJ) against ωB97M-V": {"on_each_member's_sign": {"agree": 5, "disagree": 0, "too_close_to_tell": 1}, "on_each_pair's_order": {"agree": 14, "disagree": 0, "too_close_to_tell": 1}, "mean_difference": -0.4, "mean_absolute_difference_as_percent_of_the_mean_size": 6.6, "mean_absolute_difference_in_changes_between_members_as_percent_of_their_mean_size": 24.9}, "CCSD(T) against ωB97M-V": {"on_each_member's_sign": {"agree": 3, "disagree": 0}, "on_each_pair's_order": {"agree": 2, "disagree": 0, "too_close_to_tell": 1}, "mean_difference": 0.667, "mean_absolute_difference_as_percent_of_the_mean_size": 11.0, "mean_absolute_difference_in_changes_between_members_as_percent_of_their_mean_size": 66.7}}}, {"quantity": "the product's shortest bond from the centre to that ligand, in Å", "methods_and_checks": ["B3LYP-D4 in C-PCM water, with no outer waters. Each species' form was chosen by ωB97M-V, allowing for outer waters, and so needn't be its lowest without them, or in another method."], "members": [{"member": "Al", "note": "In [Al(C₂F₃O₂)(H₂O)₅]²⁺.", "B3LYP-D4": 1.867}, {"member": "Fe", "note": "In [Fe(C₂F₃O₂)(H₂O)₅]²⁺.", "B3LYP-D4": 1.953}, {"member": "Ga", "note": "In [Ga(C₂F₃O₂)(H₂O)₅]²⁺.", "B3LYP-D4": 1.952}, {"member": "Ru", "note": "In [Ru(C₂F₃O₂)(H₂O)₅]²⁺.", "B3LYP-D4": 2.007}, {"member": "In", "note": "In [In(C₂F₃O₂)(H₂O)₅]²⁺.", "B3LYP-D4": 2.156}, {"member": "Ce", "note": "In [Ce(C₂F₃O₂)(H₂O)₈]²⁺.", "B3LYP-D4": 2.607}]}]}